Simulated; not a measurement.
{"formula": "LaMgTl", "space_group": "P-62m", "property": "electric field gradients and quadrupole couplings", "method": {"name": "r²SCAN", "program": "dft", "known_error": "In our tests on 74 crystals, 83 quadrupole couplings of various elements lay typically 10% from the measured ones, and within 25% four times in five, though small ones can be far off."}, "notes": ["The gradients are for atoms at rest. Vzz is the tensor's principal value of largest size. A coupling is the size of eQVzz/h, for the isotope's tabulated quadrupole moment Q (Stone, IAEA, INDC(NDS)-0833, 2021). A site's number counts its element's sites in the structure's order.", "Spin–orbit coupling is left out, which can move the gradients at and beside Tl. In our tests it moved some heavy elements' by next to nothing, and Bi's in Bi₂Se₃ by over half.", "We haven't compared a gradient at Tl1 and Tl2 with measurement, so the known error doesn't cover it."], "caution": "The crystal's structure or ground state is in some doubt; see the notes after the results.", "structure": {"cell": {"a": 7.854, "c": 4.826}, "sites": [["La", "3f", 0.4251, 0, 0], ["Mg", "3g", 0.7587, 0, 0.5], ["Tl", "1a", 0, 0, 0], ["Tl", "2d", "1/3", "2/3", 0.5]], "relaxed_in": "r²SCAN", "starting_structure": "a measured one from the Crystallography Open Database"}, "values": {"sites": {"La": {"Vzz_1e21_V_per_m2": 10.4, "asymmetry": 0.7, "Vzz_axis": "at right angles to c (towards a neighbouring Tl)", "isotope": "139La", "quadrupole_coupling_size_MHz": 51.9, "highest_NQR_line_MHz": 10.5}, "Mg": {"Vzz_1e21_V_per_m2": -0.41, "asymmetry": 0.12, "isotope": "25Mg", "quadrupole_coupling_size_MHz": 2.0, "highest_NQR_line_MHz": 0.597}, "Tl1": {"Vzz_1e21_V_per_m2": -0.6, "asymmetry": 0.0}, "Tl2": {"Vzz_1e21_V_per_m2": -22.7, "asymmetry": 0.0}}}, "ground_state": {"method": "r²SCAN", "program": "dft", "energy_above_hull_meV_per_atom": 0, "magnetic_order": "none"}, "notes_on_the_results": {"notes": ["At Mg, Tl1 and Tl2, a coarser mesh of k-points may change the gradient by up to a quarter, or by 0.04 × 10²¹ V/m² where it is small.", "The remaining notes are on the crystal's structure and ground state.", "Learned potentials relaxed some other structures of this formula and put them higher, and DFT didn't calculate them, so one may still be lower.", "The ground state's bands, in r²SCAN, touch or overlap only slightly, and that functional can close a real gap.", "Spin–orbit coupling takes the ground state's density of states at the Fermi level from 0.08 to 0.11 per eV per atom."]}, "run_times": {"this_property": ["r²SCAN single point with electric field gradients (9 atoms, 2,057 k-points): 20 s on 16 vCPUs (AMD EPYC).", "r²SCAN single point with electric field gradients (9 atoms, 832 k-points): 34 s on 4 vCPUs (AMD EPYC).", "Together these used 7.6 vCPU-minutes."]}}